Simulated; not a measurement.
{"formula": "Ge2Sb2Te5", "space_group": "Cm", "property": "surface energy and work function", "of": {"face": "(0 0 1)", "terminations": ["Te, with Te at 1.45 Å and Sb at 1.55 Å beneath it as cut", "GeTe, with GeTe at 1.33 Å, Te at 2.58 Å and Sb at 2.89 Å beneath it as cut"]}, "method": {"name": "r²SCAN+rVV10 on a slab", "program": "dft", "known_error": "In our r²SCAN tests, work functions were 0.2 eV too low on average and up to 0.7 (37 faces of 16 crystals), and five elements' mean surface energies within 21% of measurement; compounds' are untested."}, "notes": ["The surface stress is rough: in our test on one face of a metal, it went from 0.8 to 1.9 N/m with the mesh and the thickness.", "The cut breaks 4.8 Ge–Te (2.75 to 3.24 Å) and 2.4 Sb–Te (3.10 Å) bonds per nm², besides 2.4 Ge–Te (3.18 Å) contacts, for the two new faces together.", "The slab's two sides differ, so its energy and stress are their means, and any pair of numbers is in the order of the terminations.", "The slab is bare and stoichiometric. A learned potential (PET-OMat) chose its cut and starting positions, from which r²SCAN+rVV10 relaxed it, with its middle held. A reconstruction may have been missed, and no other thickness was tried.", "The values leave out spin–orbit coupling."], "caution": "Some of these results are doubtful; see the notes after them.", "values": {"mean_surface_energy_J_per_m2": 0.32, "work_function_eV": null, "mean_tensile_surface_stress_averaged_over_directions_N_per_m": 0.1, "outer_atoms_move_out_from_slab_middle_A": [{"Te": -0.07}, {"Ge": -0.2, "Te": 0.04}]}, "structure": {"cell": {"a": 13.703, "b": 6.035, "c": 9.691, "beta": 136.11}, "sites": [["Ge", "2a", 0, 0, 0], ["Ge", "2a", 0.208, 0, 0.8004], ["Sb", "2a", 0.3817, 0, 0.5731], ["Sb", "2a", 0.5973, 0, 0.4206], ["Te", "2a", 0.079, 0, 0.4054], ["Te", "2a", 0.2747, 0, 0.1896], ["Te", "2a", 0.4848, 0, 0.0058], ["Te", "2a", 0.6879, 0, 0.8102], ["Te", "2a", 0.891, 0, 0.6189]], "relaxed_in": "r²SCAN+rVV10", "starting_structure": "a calculated one from the Materials Project", "slab": {"atoms": 18, "thickness_A": 13.4, "surface_cell": {"a": 6.03, "b": 7.49, "gamma": 113.8}}}, "ground_state": {"method": "r²SCAN+rVV10", "program": "dft", "energy_above_hull_meV_per_atom": 58, "magnetic_order": "none"}, "notes_on_the_results": {"notes": ["The crystal has next to no gap, but the slab has one of 0.28 eV, and its Fermi level is taken at the middle of that. So its levels are unreliable, and aren't given as values.", "The atoms of so soft a crystal can stay where the learned potential left them, with forces under the limit, so the outer atoms' moves are unsure.", "The final run, on a finer mesh than the relaxation's, leaves forces of up to 0.10 eV/Å, so the moves are rough.", "Another cut of this face, which the learned potential puts about as low or lower, wasn't calculated to the end or failed a check.", "The remaining notes are on the crystal's structure and ground state.", "Another structure of this formula, one from the Materials Project in space group P-3m1, whose strongest bonds, judged by their lengths, form layers, lies 35 meV per atom below the crystal.", "The ground state's bands, in r²SCAN+rVV10, touch or overlap only slightly, and that functional can close a real gap."]}, "run_times": {"this_property": ["The learned potential PET-OMat, first guess at the structure, which DFT may not use (9 atoms): 11 s on 4 vCPUs (AMD EPYC).", "The learned potential PET-OMat, screening and relaxations of candidate slabs, 3 runs (at most 128 atoms): from 39 s (1 face) to 4.9 min (17 faces) on 16 vCPUs, summing to 6.9 min.", "r²SCAN+rVV10 relaxation in a fixed cell, 5 runs (cell with vacuum): from 37 s (18 atoms, 36 k-points, 5 steps) to 3.3 min (36 atoms, 20 k-points, 8 steps) on 16 vCPUs (AMD EPYC), summing to 8.8 min.", "r²SCAN+rVV10 single point, 10 runs: from 38 s (18 atoms, 81 k-points, cell with vacuum) to 2.4 min (18 atoms, 400 k-points) on 16 vCPUs (AMD EPYC), summing to 14 min.", "r²SCAN+rVV10 single point with band energies, 3 runs (cell with vacuum): from 52 s (18 atoms, 81 k-points, bands at 13 k-points) to 2.3 min (36 atoms, 36 k-points, bands at 14 k-points) on 16 vCPUs (AMD EPYC), summing to 4.1 min.", "Together these used 9.1 vCPU-hours.", "These runs were for 5 cuts of its faces together."]}}